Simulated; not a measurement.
{"formula": "Na2Bi(CO3)(PO4)", "space_group": "P2_1/m", "property": "band gap", "method": {"name": "HSE06, without phonons or spin–orbit coupling, but for the values that name the coupling", "program": "dft", "known_error": "In our tests on 56 compounds of Tl, Pb or Bi, HSE06 without spin–orbit coupling missed the measured gap by 0.5 eV on average, and was usually too wide."}, "notes": ["The change that spin–orbit coupling makes to the gap is from HSE06 made self-consistent with it.", "In our tests on 16 gaps under 4 eV, HSE06 with the coupling was 0.2 eV narrower than measured on average, and it can be 1 eV narrower in an ionic crystal.", "Coordinates of k are in the reciprocal axes of the conventional cell."], "structure": {"cell": {"a": 5.303, "b": 6.898, "c": 9.351, "beta": 90.54}, "sites": [["Na", "4f", 0.2607, 0.012, 0.2087], ["Bi", "2e", 0.1958, 0.25, 0.6107], ["C", "2e", 0.2386, 0.25, 0.9035], ["P", "2e", 0.7375, 0.25, 0.3958], ["O", "2e", 0.0241, 0.25, 0.8314], ["O", "2e", 0.2484, 0.25, 0.0361], ["O", "2e", 0.4604, 0.25, 0.3536], ["O", "2e", 0.4392, 0.25, 0.8225], ["O", "2e", 0.7616, 0.25, 0.5636], ["O", "4f", 0.1187, 0.5712, 0.6608]], "relaxed_in": "r²SCAN", "starting_structure": "a calculated one from the Materials Project"}, "values": {"band_gap_eV": 5.04, "gap_type": "indirect", "valence_top_at": "zone-boundary point k = (0.5, 0.5, 0)", "conduction_bottom_at": "zone-boundary point k = (0.5, 0, −0.5)", "least_direct_gap_eV": 5.22, "least_direct_gap_at": "zone-boundary point k = (0.5, 0.5, −0.5)", "band_gap_with_spin_orbit_eV": 4.39, "least_direct_gap_with_spin_orbit_eV": 4.44}, "ground_state": {"method": "r²SCAN", "program": "dft", "energy_above_hull_meV_per_atom": 12, "band_gap_eV": 4.26, "band_gap_with_spin_orbit_eV": 3.6, "magnetic_order": "none"}, "run_times": {"this_property": ["HSE06 single point with band energies, 2 runs (24 atoms, 18 k-points): 11 s (bands at 4 k-points) and 27 s (bands at 6 k-points) on 16 vCPUs.", "HSE06+SOC single point with band energies (24 atoms, 18 k-points, bands at 4 k-points): 2.1 min on 32 vCPUs (Intel Xeon).", "Together these used 78 vCPU-minutes."]}}